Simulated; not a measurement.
{"material": "amorphous B₀.₅Hf₀.₅O₁.₀₇N₀.₄₆ on GaN", "family": "amorphous insulators on GaN and silicon carbide", "design": {"channel": "GaN", "host": "Hf", "guest": "B", "share": 0.5, "nitrogen": 0.3}, "what": "one periodic stack of amorphous B₀.₅Hf₀.₅O₁.₀₇N₀.₄₆ and GaN(0001), with two interfaces", "formula": "Ga120Hf24B24H18N144O57", "method": "Quenched from the melt with the learned potential PET-MAD, and partly relaxed in r²SCAN with the channel's inner planes held. The barriers use this stack's line-up, HSE06 edges for the channel, and dielectric-dependent PBE0 edges for the vibrating glass. The channel is two mirrored halves, whose backs are capped with hydrogen and face each other across a gap.", "check_against_measurements": {"summary": "Barriers for holes were compared with 18 photoemission values from three groups, mostly of simple oxides on GaN. A change of insulator within one group's values was 0.63 eV off, against 1.03 eV for predicting no change, but among the metal oxides alone it was hardly better than predicting no change. Barriers for electrons failed the same check (1.6 eV off, no better than no change), and oxynitrides, the interface's own dipole and the other properties are unchecked.", "properties": {"barrier for holes": {"bar": "missed, with an error in a change of 0.63 eV, where 0.5 was allowed and predicting no change gives 1.03", "least_change_taken_as_resolved": "0.65 eV"}}, "failed": {"barrier for electrons": "an error in a change of 1.63 eV, against a bar of 0.50 and 1.60 for predicting no change"}}, "known_limit": "Against 12 measured cases on GaN and SiC, ten of this method's conduction edges were within about 0.8 eV, as often high as low. MgO's was about 3 eV too low, and that of an oxide of Al and Ti 1.5 eV too high. So a change in the barrier for electrons between insulators was no better than predicting none.", "caveats": ["By our own rule, a cell is partly crystallised if its cations' strongest Bragg peak is over half a perfect crystal's. Glassy ones have 0.15 to 0.4 of it, and some lie between.", "The hybrid's gaps of these glasses can miss those of real films by about 2 eV either way. Silica's is 9.9 eV against a measured 8.9 (Afanas'ev and Stesmans, 2000), and MgO's barriers on GaN are 2.3 eV for holes and 0.1 for electrons, against a measured 1.2 and 2.8 (Supardan and colleagues, 2019)."], "against_photoemission": "This very pair wasn't compared. In the check's HfO₂ on GaN, the barrier for holes is 0.31 eV above the median of 2 series of measurements (whose values span 1.3 eV). Nitrogen moves the valence edge, and this design may miss by another amount.", "quench_ps": 13.8, "partly_crystallised": false, "strongest_bragg_peak_of_the_cations": 0.141, "barriers_ev": {"electrons": 1.786, "holes": 0.403}, "r2scan_gap_at_one_k_point_ev": 1.773, "largest_force_left_ev_angstrom": 0.117, "structure_from_learned_potential": {"lattice_angstrom": [[9.567, 5.524, 0.0], [-9.567, 5.524, 0.0], [0.0, 0.0, 45.763]], "sites_fractional": [["Ga", 0.996, 0.495, 0.613], ["Ga", 0.1537, 0.823, 0.6164], ["Ga", 0.9931, 0.9985, 0.6125], ["Ga", 0.1614, 0.3291, 0.611], ["Ga", 0.3219, 0.6616, 0.6126], ["Ga", 0.3246, 0.1628, 0.613], ["Ga", 0.4941, 0.5017, 0.6138], ["Ga", 0.6583, 0.8348, 0.6144], ["Ga", 0.4855, 0.9916, 0.6131], ["Ga", 0.6599, 0.3303, 0.6067], ["Ga", 0.8247, 0.6612, 0.6136], ["Ga", 0.8264, 0.1655, 0.6112], ["N", 0.1573, 0.6625, 0.598], ["N", 0.32, 0.9919, 0.6], ["N", 0.1599, 0.1624, 0.5979], ["N", 0.3276, 0.4976, 0.5985], ["N", 0.4911, 0.8294, 0.599], ["N", 0.4955, 0.3352, 0.599], ["N", 0.6608, 0.668, 0.6003], ["N", 0.824, 0.9975, 0.5991], ["N", 0.6551, 0.1605, 0.5988], ["N", 0.8298, 0.4952, 0.599], ["N", 0.9919, 0.8292, 0.6003], ["N", 0.9942, 0.33, 0.5985], ["Ga", 0.1661, 0.667, 0.5562], ["Ga", 0.3308, 0.998, 0.557], ["Ga", 0.1657, 0.1659, 0.5559], ["Ga", 0.3329, 0.5003, 0.5561], ["Ga", 0.499, 0.8326, 0.5564], ["Ga", 0.4979, 0.3339, 0.5557], ["Ga", 0.6659, 0.6673, 0.557], ["Ga", 0.8321, 0.9989, 0.5563], ["Ga", 0.665, 0.1645, 0.5554], ["Ga", 0.8348, 0.5009, 0.5557], ["Ga", 0.0002, 0.8331, 0.5571], ["Ga", 0.9999, 0.3337, 0.5559], ["N", 0.0, 0.5, 0.5424], ["N", 0.1667, 0.8333, 0.5424], ["N", 0.0, 0.0, 0.5424], ["N", 0.1667, 0.3333, 0.5424], ["N", 0.3333, 0.6667, 0.5424], ["N", 0.3333, 0.1667, 0.5424], ["N", 0.5, 0.5, 0.5424], ["N", 0.6667, 0.8333, 0.5424], ["N", 0.5, 0.0, 0.5424], ["N", 0.6667, 0.3333, 0.5424], ["N", 0.8333, 0.6667, 0.5424], ["N", 0.8333, 0.1667, 0.5424], ["Ga", 0.0, 0.5, 0.4996], ["Ga", 0.1667, 0.8333, 0.4996], ["Ga", 0.0, 0.0, 0.4996], ["Ga", 0.1667, 0.3333, 0.4996], ["Ga", 0.3333, 0.6667, 0.4996], ["Ga", 0.3333, 0.1667, 0.4996], ["Ga", 0.5, 0.5, 0.4996], ["Ga", 0.6667, 0.8333, 0.4996], ["Ga", 0.5, 0.0, 0.4996], ["Ga", 0.6667, 0.3333, 0.4996], ["Ga", 0.8333, 0.6667, 0.4996], ["Ga", 0.8333, 0.1667, 0.4996], ["N", 0.1667, 0.6667, 0.4856], ["N", 0.3333, 1.0, 0.4856], ["N", 0.1667, 0.1667, 0.4856], ["N", 0.3333, 0.5, 0.4856], ["N", 0.5, 0.8333, 0.4856], ["N", 0.5, 0.3333, 0.4856], ["N", 0.6667, 0.6667, 0.4856], ["N", 0.8333, 1.0, 0.4856], ["N", 0.6667, 0.1667, 0.4856], ["N", 0.8333, 0.5, 0.4856], ["N", 0.0, 0.8333, 0.4856], ["N", 1.0, 0.3333, 0.4856], ["Ga", 0.1667, 0.6667, 0.4429], ["Ga", 0.3333, 1.0, 0.4429], ["Ga", 0.1667, 0.1667, 0.4429], ["Ga", 0.3333, 0.5, 0.4429], ["Ga", 0.5, 0.8333, 0.4429], ["Ga", 0.5, 0.3333, 0.4429], ["Ga", 0.6667, 0.6667, 0.4429], ["Ga", 0.8333, 1.0, 0.4429], ["Ga", 0.6667, 0.1667, 0.4429], ["Ga", 0.8333, 0.5, 0.4429], ["Ga", 0.0, 0.8333, 0.4429], ["Ga", 1.0, 0.3333, 0.4429], ["N", 0.0, 0.5, 0.4289], ["N", 0.1667, 0.8333, 0.4289], ["N", 0.0, 0.0, 0.4289], ["N", 0.1667, 0.3333, 0.4289], ["N", 0.3333, 0.6667, 0.4289], ["N", 0.3333, 0.1667, 0.4289], ["N", 0.5, 0.5, 0.4289], ["N", 0.6667, 0.8333, 0.4289], ["N", 0.5, 0.0, 0.4289], ["N", 0.6667, 0.3333, 0.4289], ["N", 0.8333, 0.6667, 0.4289], ["N", 0.8333, 0.1667, 0.4289], ["Ga", 0.0, 0.5, 0.3861], ["Ga", 0.1667, 0.8333, 0.3861], ["Ga", 0.0, 0.0, 0.3861], ["Ga", 0.1667, 0.3333, 0.3861], ["Ga", 0.3333, 0.6667, 0.3861], ["Ga", 0.3333, 0.1667, 0.3861], ["Ga", 0.5, 0.5, 0.3861], ["Ga", 0.6667, 0.8333, 0.3861], ["Ga", 0.5, 0.0, 0.3861], ["Ga", 0.6667, 0.3333, 0.3861], ["Ga", 0.8333, 0.6667, 0.3861], ["Ga", 0.8333, 0.1667, 0.3861], ["N", 0.1667, 0.6667, 0.3721], ["N", 0.3333, 1.0, 0.3721], ["N", 0.1667, 0.1667, 0.3721], ["N", 0.3333, 0.5, 0.3721], ["N", 0.5, 0.8333, 0.3721], ["N", 0.5, 0.3333, 0.3721], ["N", 0.6667, 0.6667, 0.3721], ["N", 0.8333, 1.0, 0.3721], ["N", 0.6667, 0.1667, 0.3721], ["N", 0.8333, 0.5, 0.3721], ["N", 0.0, 0.8333, 0.3721], ["N", 1.0, 0.3333, 0.3721], ["H", 0.3333, 1.0, 0.3498], ["H", 0.1667, 0.1667, 0.3498], ["H", 0.3333, 0.5, 0.3498], ["H", 0.5, 0.8333, 0.3498], ["H", 0.6667, 0.6667, 0.3498], ["H", 0.6667, 0.1667, 0.3498], ["H", 0.8333, 0.5, 0.3498], ["H", 0.0, 0.8333, 0.3498], ["H", 1.0, 0.3333, 0.3498], ["Ga", 0.0064, 0.5074, 0.9992], ["Ga", 0.1667, 0.8355, 0.9981], ["Ga", 0.9958, 0.9968, 0.0031], ["Ga", 0.1741, 0.3319, 0.9985], ["Ga", 0.3392, 0.672, 0.0006], ["Ga", 0.3403, 0.1687, 0.003], ["Ga", 0.5073, 0.5001, 0.9992], ["Ga", 0.6634, 0.829, 0.0035], ["Ga", 0.501, 0.0045, 0.9989], ["Ga", 0.6788, 0.3417, 0.001], ["Ga", 0.8373, 0.669, 0.9992], ["Ga", 0.8343, 0.1629, 0.9989], ["N", 0.1725, 0.6714, 0.0136], ["N", 0.3327, 0.9988, 0.0143], ["N", 0.1672, 0.1643, 0.0141], ["N", 0.3387, 0.5018, 0.0127], ["N", 0.5021, 0.8387, 0.0152], ["N", 0.508, 0.3368, 0.0142], ["N", 0.6692, 0.6644, 0.0145], ["N", 0.8321, 0.9992, 0.0164], ["N", 0.6697, 0.1691, 0.0128], ["N", 0.8417, 0.5069, 0.0153], ["N", 0.0019, 0.8334, 0.0143], ["N", 0.0048, 0.335, 0.0113], ["Ga", 0.1672, 0.6675, 0.0563], ["Ga", 0.3329, 0.9986, 0.0568], ["Ga", 0.1664, 0.1666, 0.0571], ["Ga", 0.3343, 0.5004, 0.0562], ["Ga", 0.5, 0.8344, 0.0573], ["Ga", 0.5019, 0.3347, 0.057], ["Ga", 0.6674, 0.6658, 0.057], ["Ga", 0.8331, 0.0004, 0.058], ["Ga", 0.6669, 0.1664, 0.0562], ["Ga", 0.8349, 0.5015, 0.0571], ["Ga", 0.0003, 0.8325, 0.0568], ["Ga", 0.0005, 0.3337, 0.0555], ["N", 0.0, 0.5, 0.0707], ["N", 0.1667, 0.8333, 0.0707], ["N", 0.0, 0.0, 0.0707], ["N", 0.1667, 0.3333, 0.0707], ["N", 0.3333, 0.6667, 0.0707], ["N", 0.3333, 0.1667, 0.0707], ["N", 0.5, 0.5, 0.0707], ["N", 0.6667, 0.8333, 0.0707], ["N", 0.5, 0.0, 0.0707], ["N", 0.6667, 0.3333, 0.0707], ["N", 0.8333, 0.6667, 0.0707], ["N", 0.8333, 0.1667, 0.0707], ["Ga", 0.0, 0.5, 0.1135], ["Ga", 0.1667, 0.8333, 0.1135], ["Ga", 0.0, 0.0, 0.1135], ["Ga", 0.1667, 0.3333, 0.1135], ["Ga", 0.3333, 0.6667, 0.1135], ["Ga", 0.3333, 0.1667, 0.1135], ["Ga", 0.5, 0.5, 0.1135], ["Ga", 0.6667, 0.8333, 0.1135], ["Ga", 0.5, 0.0, 0.1135], ["Ga", 0.6667, 0.3333, 0.1135], ["Ga", 0.8333, 0.6667, 0.1135], ["Ga", 0.8333, 0.1667, 0.1135], ["N", 0.1667, 0.6667, 0.1275], ["N", 0.3333, 1.0, 0.1275], ["N", 0.1667, 0.1667, 0.1275], ["N", 0.3333, 0.5, 0.1275], ["N", 0.5, 0.8333, 0.1275], ["N", 0.5, 0.3333, 0.1275], ["N", 0.6667, 0.6667, 0.1275], ["N", 0.8333, 1.0, 0.1275], ["N", 0.6667, 0.1667, 0.1275], ["N", 0.8333, 0.5, 0.1275], ["N", 0.0, 0.8333, 0.1275], ["N", 1.0, 0.3333, 0.1275], ["Ga", 0.1667, 0.6667, 0.1703], ["Ga", 0.3333, 1.0, 0.1703], ["Ga", 0.1667, 0.1667, 0.1703], ["Ga", 0.3333, 0.5, 0.1703], ["Ga", 0.5, 0.8333, 0.1703], ["Ga", 0.5, 0.3333, 0.1703], ["Ga", 0.6667, 0.6667, 0.1703], ["Ga", 0.8333, 1.0, 0.1703], ["Ga", 0.6667, 0.1667, 0.1703], ["Ga", 0.8333, 0.5, 0.1703], ["Ga", 0.0, 0.8333, 0.1703], ["Ga", 1.0, 0.3333, 0.1703], ["N", 0.0, 0.5, 0.1842], ["N", 0.1667, 0.8333, 0.1842], ["N", 0.0, 0.0, 0.1842], ["N", 0.1667, 0.3333, 0.1842], ["N", 0.3333, 0.6667, 0.1842], ["N", 0.3333, 0.1667, 0.1842], ["N", 0.5, 0.5, 0.1842], ["N", 0.6667, 0.8333, 0.1842], ["N", 0.5, 0.0, 0.1842], ["N", 0.6667, 0.3333, 0.1842], ["N", 0.8333, 0.6667, 0.1842], ["N", 0.8333, 0.1667, 0.1842], ["Ga", 0.0, 0.5, 0.227], ["Ga", 0.1667, 0.8333, 0.227], ["Ga", 0.0, 0.0, 0.227], ["Ga", 0.1667, 0.3333, 0.227], ["Ga", 0.3333, 0.6667, 0.227], ["Ga", 0.3333, 0.1667, 0.227], ["Ga", 0.5, 0.5, 0.227], ["Ga", 0.6667, 0.8333, 0.227], ["Ga", 0.5, 0.0, 0.227], ["Ga", 0.6667, 0.3333, 0.227], ["Ga", 0.8333, 0.6667, 0.227], ["Ga", 0.8333, 0.1667, 0.227], ["N", 0.1667, 0.6667, 0.241], ["N", 0.3333, 1.0, 0.241], ["N", 0.1667, 0.1667, 0.241], ["N", 0.3333, 0.5, 0.241], ["N", 0.5, 0.8333, 0.241], ["N", 0.5, 0.3333, 0.241], ["N", 0.6667, 0.6667, 0.241], ["N", 0.8333, 1.0, 0.241], ["N", 0.6667, 0.1667, 0.241], ["N", 0.8333, 0.5, 0.241], ["N", 0.0, 0.8333, 0.241], ["N", 1.0, 0.3333, 0.241], ["H", 0.3333, 1.0, 0.2633], ["H", 0.1667, 0.1667, 0.2633], ["H", 0.3333, 0.5, 0.2633], ["H", 0.5, 0.8333, 0.2633], ["H", 0.6667, 0.6667, 0.2633], ["H", 0.6667, 0.1667, 0.2633], ["H", 0.8333, 0.5, 0.2633], ["H", 0.0, 0.8333, 0.2633], ["H", 1.0, 0.3333, 0.2633], ["N", 0.8883, 0.4472, 0.7549], ["O", 0.0199, 0.6016, 0.7147], ["B", 0.252, 0.4532, 0.7185], ["O", 0.9238, 0.283, 0.8834], ["B", 0.1483, 0.3612, 0.9368], ["B", 0.418, 0.8439, 0.9545], ["N", 0.1463, 0.9387, 0.8931], ["O", 0.2375, 0.2211, 0.7625], ["N", 0.6865, 0.0578, 0.7245], ["O", 0.8183, 0.1957, 0.6511], ["B", 0.8512, 0.8326, 0.7207], ["Hf", 0.022, 0.4628, 0.9049], ["N", 0.3363, 0.1864, 0.6528], ["B", 0.9614, 0.7875, 0.7616], ["Hf", 0.9893, 0.2826, 0.6789], ["O", 0.4582, 0.1832, 0.9028], ["B", 0.7131, 0.7646, 0.8962], ["Hf", 0.5224, 0.1357, 0.8205], ["O", 0.1628, 0.3243, 0.7063], ["B", 0.2444, 0.2017, 0.9509], ["Hf", 0.4112, 0.5753, 0.9343], ["Hf", 0.2307, 0.5877, 0.834], ["Hf", 0.3214, 0.334, 0.6756], ["N", 0.0191, 0.8724, 0.8343], ["N", 0.219, 0.3176, 0.9574], ["Hf", 0.7863, 0.2194, 0.7571], ["O", 0.2434, 0.7766, 0.8324], ["N", 0.2904, 0.6588, 0.6542], ["O", 0.3832, 0.5212, 0.706], ["B", 0.9482, 0.1741, 0.8854], ["B", 0.92, 0.9772, 0.6777], ["O", 0.8317, 0.4656, 0.9177], ["O", 0.3849, 0.6135, 0.8576], ["Hf", 0.192, 0.7929, 0.8779], ["N", 0.2134, 0.4665, 0.9157], ["O", 0.672, 0.6465, 0.8359], ["O", 0.9132, 0.1267, 0.7459], ["B", 0.5383, 0.2823, 0.8827], ["Hf", 0.6958, 0.5584, 0.927], ["O", 0.5296, 0.5141, 0.9576], ["N", 0.8724, 0.0662, 0.6925], ["B", 0.8516, 0.4618, 0.9476], ["N", 0.1392, 0.8235, 0.956], ["B", 0.6738, 0.9911, 0.8061], ["O", 0.6485, 0.021, 0.778], ["O", 0.8026, 0.6126, 0.6519], ["O", 0.4769, 0.8295, 0.705], ["O", 0.9594, 0.6727, 0.7765], ["O", 0.0765, 0.5068, 0.7984], ["O", 0.3079, 0.0492, 0.8325], ["O", 0.7725, 0.9499, 0.81], ["O", 0.0747, 0.3551, 0.8326], ["O", 0.2386, 0.7779, 0.7703], ["O", 0.9819, 0.0214, 0.6514], ["Hf", 0.3304, 0.0232, 0.9265], ["Hf", 0.193, 0.888, 0.8014], ["B", 0.8466, 0.5351, 0.7698], ["O", 0.7791, 0.8894, 0.7326], ["Hf", 0.5152, 0.5401, 0.8623], ["O", 0.1665, 0.0911, 0.9332], ["Hf", 0.492, 0.9212, 0.7436], ["O", 0.9362, 0.2552, 0.7903], ["B", 0.8139, 0.0293, 0.7238], ["O", 0.3638, 0.2301, 0.7087], ["O", 0.0008, 0.3101, 0.9394], ["O", 0.6297, 0.8488, 0.655], ["N", 0.6089, 0.276, 0.7424], ["O", 0.0331, 0.5028, 0.655], ["B", 0.6595, 0.316, 0.7115], ["O", 0.3542, 0.8815, 0.9016], ["N", 0.4555, 0.9778, 0.9576], ["Hf", 0.4063, 0.0942, 0.6811], ["N", 0.8179, 0.0954, 0.9599], ["N", 0.9971, 0.5414, 0.9582], ["O", 0.1063, 0.5735, 0.8679], ["N", 0.0557, 0.9246, 0.7712], ["B", 0.9065, 0.1661, 0.9368], ["O", 0.4821, 0.996, 0.654], ["Hf", 0.0394, 0.1008, 0.7747], ["O", 0.7154, 0.4945, 0.7771], ["Hf", 0.8165, 0.8429, 0.8393], ["O", 0.7321, 0.8627, 0.8756], ["N", 0.9113, 0.8571, 0.6925], ["O", 0.7746, 0.4555, 0.7069], ["Hf", 0.1456, 0.0447, 0.8557], ["N", 0.6104, 0.2149, 0.6885], ["O", 0.3851, 0.3572, 0.8437], ["B", 0.8008, 0.9563, 0.9603], ["O", 0.9301, 0.9556, 0.9625], ["N", 0.1198, 0.7572, 0.6568], ["O", 0.4678, 0.5126, 0.6542], ["O", 0.0801, 0.6758, 0.9143], ["O", 0.2131, 0.5101, 0.7399], ["N", 0.0136, 0.1378, 0.8623], ["Hf", 0.1082, 0.5939, 0.7552], ["N", 0.3731, 0.7074, 0.9586], ["B", 0.4168, 0.6371, 0.7796], ["Hf", 0.3331, 0.3391, 0.8024], ["Hf", 0.9994, 0.8712, 0.9309], ["O", 0.9121, 0.3427, 0.712], ["O", 0.8392, 0.677, 0.9584], ["O", 0.1559, 0.3217, 0.6518], ["Hf", 0.6631, 0.0488, 0.6791], ["O", 0.6792, 0.8368, 0.9627], ["O", 0.872, 0.7402, 0.7382], ["O", 0.6011, 0.0118, 0.8278], ["O", 0.5802, 0.4218, 0.8898], ["B", 0.6286, 0.3458, 0.7739], ["N", 0.3481, 0.5319, 0.7979], ["O", 0.6767, 0.2676, 0.7923], ["Hf", 0.94, 0.686, 0.6821], ["O", 0.7262, 0.3867, 0.9617], ["N", 0.8265, 0.7469, 0.9057], ["O", 0.4846, 0.3057, 0.7851], ["B", 0.0196, 0.3685, 0.8056], ["O", 0.9159, 0.1008, 0.9118], ["O", 0.3743, 0.0005, 0.7238], ["N", 0.5721, 0.6494, 0.905], ["O", 0.3875, 0.0332, 0.7825], ["O", 0.4798, 0.7448, 0.764], ["N", 0.1319, 0.1824, 0.8151], ["B", 0.1522, 0.6434, 0.657], ["Hf", 0.3868, 0.1636, 0.7482], ["B", 0.078, 0.6824, 0.9449], ["O", 0.3545, 0.1889, 0.9624], ["B", 0.8962, 0.4614, 0.7209], ["O", 0.5705, 0.2487, 0.8563], ["Hf", 0.458, 0.6883, 0.6756], ["B", 0.0675, 0.2227, 0.8373]]}, "structure_after_r2scan": {"lattice_angstrom": [[9.567, 5.524, 0.0], [-9.567, 5.524, 0.0], [0.0, 0.0, 45.763]], "sites_fractional": [["Ga", 0.9996, 0.495, 0.6135], ["Ga", 0.1563, 0.8223, 0.6169], ["Ga", 0.9965, 0.9989, 0.6125], ["Ga", 0.1654, 0.3293, 0.6113], ["Ga", 0.3258, 0.6624, 0.613], ["Ga", 0.3281, 0.163, 0.6134], ["Ga", 0.4976, 0.5023, 0.6138], ["Ga", 0.6625, 0.8353, 0.6144], ["Ga", 0.4899, 0.9927, 0.6137], ["Ga", 0.6629, 0.3308, 0.6077], ["Ga", 0.828, 0.6617, 0.6141], ["Ga", 0.8302, 0.1659, 0.6116], ["N", 0.1607, 0.6625, 0.5982], ["N", 0.3237, 0.9919, 0.6002], ["N", 0.1633, 0.1627, 0.5979], ["N", 0.3309, 0.4984, 0.5985], ["N", 0.4946, 0.8301, 0.5991], ["N", 0.4988, 0.3358, 0.599], ["N", 0.6645, 0.6684, 0.6002], ["N", 0.8277, 0.9982, 0.599], ["N", 0.659, 0.1615, 0.599], ["N", 0.833, 0.4956, 0.5993], ["N", 0.9953, 0.8295, 0.6004], ["N", 0.9979, 0.3304, 0.5985], ["Ga", 0.1665, 0.6671, 0.5565], ["Ga", 0.3311, 0.9979, 0.5574], ["Ga", 0.1662, 0.166, 0.556], ["Ga", 0.3331, 0.5004, 0.5563], ["Ga", 0.4992, 0.8327, 0.5567], ["Ga", 0.4985, 0.334, 0.556], ["Ga", 0.6665, 0.6674, 0.5571], ["Ga", 0.8324, 0.999, 0.5565], ["Ga", 0.6652, 0.1646, 0.5558], ["Ga", 0.8351, 0.5009, 0.5561], ["Ga", 0.0005, 0.833, 0.5574], ["Ga", 0.0003, 0.3337, 0.5561], ["N", 0.0, 0.5, 0.5424], ["N", 0.1667, 0.8333, 0.5424], ["N", 0.0, 0.0, 0.5424], ["N", 0.1667, 0.3333, 0.5424], ["N", 0.3333, 0.6667, 0.5424], ["N", 0.3333, 0.1667, 0.5424], ["N", 0.5, 0.5, 0.5424], ["N", 0.6667, 0.8333, 0.5424], ["N", 0.5, 0.0, 0.5424], ["N", 0.6667, 0.3333, 0.5424], ["N", 0.8333, 0.6667, 0.5424], ["N", 0.8333, 0.1667, 0.5424], ["Ga", 0.0, 0.5, 0.4996], ["Ga", 0.1667, 0.8333, 0.4996], ["Ga", 0.0, 0.0, 0.4996], ["Ga", 0.1667, 0.3333, 0.4996], ["Ga", 0.3333, 0.6667, 0.4996], ["Ga", 0.3333, 0.1667, 0.4996], ["Ga", 0.5, 0.5, 0.4996], ["Ga", 0.6667, 0.8333, 0.4996], ["Ga", 0.5, 0.0, 0.4996], ["Ga", 0.6667, 0.3333, 0.4996], ["Ga", 0.8333, 0.6667, 0.4996], ["Ga", 0.8333, 0.1667, 0.4996], ["N", 0.1667, 0.6667, 0.4856], ["N", 0.3333, 1.0, 0.4856], ["N", 0.1667, 0.1667, 0.4856], ["N", 0.3333, 0.5, 0.4856], ["N", 0.5, 0.8333, 0.4856], ["N", 0.5, 0.3333, 0.4856], ["N", 0.6667, 0.6667, 0.4856], ["N", 0.8333, 1.0, 0.4856], ["N", 0.6667, 0.1667, 0.4856], ["N", 0.8333, 0.5, 0.4856], ["N", 0.0, 0.8333, 0.4856], ["N", 1.0, 0.3333, 0.4856], ["Ga", 0.1667, 0.6667, 0.4429], ["Ga", 0.3333, 1.0, 0.4429], ["Ga", 0.1667, 0.1667, 0.4429], ["Ga", 0.3333, 0.5, 0.4429], ["Ga", 0.5, 0.8333, 0.4429], ["Ga", 0.5, 0.3333, 0.4429], ["Ga", 0.6667, 0.6667, 0.4429], ["Ga", 0.8333, 1.0, 0.4429], ["Ga", 0.6667, 0.1667, 0.4429], ["Ga", 0.8333, 0.5, 0.4429], ["Ga", 0.0, 0.8333, 0.4429], ["Ga", 1.0, 0.3333, 0.4429], ["N", 0.0, 0.5, 0.4289], ["N", 0.1667, 0.8333, 0.4289], ["N", 0.0, 0.0, 0.4289], ["N", 0.1667, 0.3333, 0.4289], ["N", 0.3333, 0.6667, 0.4289], ["N", 0.3333, 0.1667, 0.4289], ["N", 0.5, 0.5, 0.4289], ["N", 0.6667, 0.8333, 0.4289], ["N", 0.5, 0.0, 0.4289], ["N", 0.6667, 0.3333, 0.4289], ["N", 0.8333, 0.6667, 0.4289], ["N", 0.8333, 0.1667, 0.4289], ["Ga", 0.0, 0.5, 0.3861], ["Ga", 0.1667, 0.8333, 0.3861], ["Ga", 0.0, 0.0, 0.3861], ["Ga", 0.1667, 0.3333, 0.3861], ["Ga", 0.3333, 0.6667, 0.3861], ["Ga", 0.3333, 0.1667, 0.3861], ["Ga", 0.5, 0.5, 0.3861], ["Ga", 0.6667, 0.8333, 0.3861], ["Ga", 0.5, 0.0, 0.3861], ["Ga", 0.6667, 0.3333, 0.3861], ["Ga", 0.8333, 0.6667, 0.3861], ["Ga", 0.8333, 0.1667, 0.3861], ["N", 0.1667, 0.6667, 0.3721], ["N", 0.3333, 1.0, 0.3721], ["N", 0.1667, 0.1667, 0.3721], ["N", 0.3333, 0.5, 0.3721], ["N", 0.5, 0.8333, 0.3721], ["N", 0.5, 0.3333, 0.3721], ["N", 0.6667, 0.6667, 0.3721], ["N", 0.8333, 1.0, 0.3721], ["N", 0.6667, 0.1667, 0.3721], ["N", 0.8333, 0.5, 0.3721], ["N", 0.0, 0.8333, 0.3721], ["N", 1.0, 0.3333, 0.3721], ["H", 0.3333, 1.0, 0.3498], ["H", 0.1667, 0.1667, 0.3498], ["H", 0.3333, 0.5, 0.3498], ["H", 0.5, 0.8333, 0.3498], ["H", 0.6667, 0.6667, 0.3498], ["H", 0.6667, 0.1667, 0.3498], ["H", 0.8333, 0.5, 0.3498], ["H", 0.0, 0.8333, 0.3498], ["H", 1.0, 0.3333, 0.3498], ["Ga", 0.0074, 0.5095, 0.9993], ["Ga", 0.168, 0.837, 0.9978], ["Ga", 0.9965, 0.9978, 0.0029], ["Ga", 0.1742, 0.332, 0.9982], ["Ga", 0.3401, 0.6734, 1.0], ["Ga", 0.3413, 0.1698, 0.0029], ["Ga", 0.5076, 0.5018, 0.9987], ["Ga", 0.6647, 0.8309, 0.0032], ["Ga", 0.5018, 0.0054, 0.9986], ["Ga", 0.6802, 0.344, 0.0002], ["Ga", 0.8383, 0.6704, 0.9992], ["Ga", 0.8357, 0.1648, 0.9986], ["N", 0.1742, 0.6733, 0.0136], ["N", 0.3341, 0.0004, 0.0143], ["N", 0.1683, 0.1654, 0.0142], ["N", 0.3391, 0.5028, 0.0125], ["N", 0.5031, 0.8396, 0.015], ["N", 0.5094, 0.3386, 0.0139], ["N", 0.6697, 0.6658, 0.0143], ["N", 0.8332, 0.0008, 0.0163], ["N", 0.671, 0.1712, 0.0125], ["N", 0.8421, 0.508, 0.0153], ["N", 0.003, 0.8349, 0.0144], ["N", 0.0058, 0.3363, 0.0114], ["Ga", 0.1675, 0.6679, 0.0562], ["Ga", 0.3328, 0.9987, 0.0566], ["Ga", 0.1664, 0.1666, 0.057], ["Ga", 0.3343, 0.5007, 0.0559], ["Ga", 0.5, 0.8345, 0.057], ["Ga", 0.5023, 0.3351, 0.0567], ["Ga", 0.6674, 0.666, 0.0568], ["Ga", 0.8332, 0.0005, 0.0578], ["Ga", 0.667, 0.1668, 0.0559], ["Ga", 0.8347, 0.5015, 0.057], ["Ga", 0.0004, 0.8326, 0.0567], ["Ga", 0.0007, 0.3338, 0.0554], ["N", 0.0, 0.5, 0.0707], ["N", 0.1667, 0.8333, 0.0707], ["N", 0.0, 0.0, 0.0707], ["N", 0.1667, 0.3333, 0.0707], ["N", 0.3333, 0.6667, 0.0707], ["N", 0.3333, 0.1667, 0.0707], ["N", 0.5, 0.5, 0.0707], ["N", 0.6667, 0.8333, 0.0707], ["N", 0.5, 0.0, 0.0707], ["N", 0.6667, 0.3333, 0.0707], ["N", 0.8333, 0.6667, 0.0707], ["N", 0.8333, 0.1667, 0.0707], ["Ga", 0.0, 0.5, 0.1135], ["Ga", 0.1667, 0.8333, 0.1135], ["Ga", 0.0, 0.0, 0.1135], ["Ga", 0.1667, 0.3333, 0.1135], ["Ga", 0.3333, 0.6667, 0.1135], ["Ga", 0.3333, 0.1667, 0.1135], ["Ga", 0.5, 0.5, 0.1135], ["Ga", 0.6667, 0.8333, 0.1135], ["Ga", 0.5, 0.0, 0.1135], ["Ga", 0.6667, 0.3333, 0.1135], ["Ga", 0.8333, 0.6667, 0.1135], ["Ga", 0.8333, 0.1667, 0.1135], ["N", 0.1667, 0.6667, 0.1275], ["N", 0.3333, 1.0, 0.1275], ["N", 0.1667, 0.1667, 0.1275], ["N", 0.3333, 0.5, 0.1275], ["N", 0.5, 0.8333, 0.1275], ["N", 0.5, 0.3333, 0.1275], ["N", 0.6667, 0.6667, 0.1275], ["N", 0.8333, 1.0, 0.1275], ["N", 0.6667, 0.1667, 0.1275], ["N", 0.8333, 0.5, 0.1275], ["N", 0.0, 0.8333, 0.1275], ["N", 1.0, 0.3333, 0.1275], ["Ga", 0.1667, 0.6667, 0.1703], ["Ga", 0.3333, 1.0, 0.1703], ["Ga", 0.1667, 0.1667, 0.1703], ["Ga", 0.3333, 0.5, 0.1703], ["Ga", 0.5, 0.8333, 0.1703], ["Ga", 0.5, 0.3333, 0.1703], ["Ga", 0.6667, 0.6667, 0.1703], ["Ga", 0.8333, 1.0, 0.1703], ["Ga", 0.6667, 0.1667, 0.1703], ["Ga", 0.8333, 0.5, 0.1703], ["Ga", 0.0, 0.8333, 0.1703], ["Ga", 1.0, 0.3333, 0.1703], ["N", 0.0, 0.5, 0.1842], ["N", 0.1667, 0.8333, 0.1842], ["N", 0.0, 0.0, 0.1842], ["N", 0.1667, 0.3333, 0.1842], ["N", 0.3333, 0.6667, 0.1842], ["N", 0.3333, 0.1667, 0.1842], ["N", 0.5, 0.5, 0.1842], ["N", 0.6667, 0.8333, 0.1842], ["N", 0.5, 0.0, 0.1842], ["N", 0.6667, 0.3333, 0.1842], ["N", 0.8333, 0.6667, 0.1842], ["N", 0.8333, 0.1667, 0.1842], ["Ga", 0.0, 0.5, 0.227], ["Ga", 0.1667, 0.8333, 0.227], ["Ga", 0.0, 0.0, 0.227], ["Ga", 0.1667, 0.3333, 0.227], ["Ga", 0.3333, 0.6667, 0.227], ["Ga", 0.3333, 0.1667, 0.227], ["Ga", 0.5, 0.5, 0.227], ["Ga", 0.6667, 0.8333, 0.227], ["Ga", 0.5, 0.0, 0.227], ["Ga", 0.6667, 0.3333, 0.227], ["Ga", 0.8333, 0.6667, 0.227], ["Ga", 0.8333, 0.1667, 0.227], ["N", 0.1667, 0.6667, 0.241], ["N", 0.3333, 1.0, 0.241], ["N", 0.1667, 0.1667, 0.241], ["N", 0.3333, 0.5, 0.241], ["N", 0.5, 0.8333, 0.241], ["N", 0.5, 0.3333, 0.241], ["N", 0.6667, 0.6667, 0.241], ["N", 0.8333, 1.0, 0.241], ["N", 0.6667, 0.1667, 0.241], ["N", 0.8333, 0.5, 0.241], ["N", 0.0, 0.8333, 0.241], ["N", 1.0, 0.3333, 0.241], ["H", 0.3333, 1.0, 0.2633], ["H", 0.1667, 0.1667, 0.2633], ["H", 0.3333, 0.5, 0.2633], ["H", 0.5, 0.8333, 0.2633], ["H", 0.6667, 0.6667, 0.2633], ["H", 0.6667, 0.1667, 0.2633], ["H", 0.8333, 0.5, 0.2633], ["H", 0.0, 0.8333, 0.2633], ["H", 1.0, 0.3333, 0.2633], ["N", 0.9023, 0.452, 0.7545], ["O", 0.0369, 0.6044, 0.7144], ["B", 0.2636, 0.4559, 0.719], ["O", 0.9299, 0.2821, 0.8819], ["B", 0.1519, 0.3622, 0.9362], ["B", 0.422, 0.8469, 0.954], ["N", 0.1548, 0.937, 0.8937], ["O", 0.2481, 0.2208, 0.7629], ["N", 0.7012, 0.0611, 0.7253], ["O", 0.8274, 0.1949, 0.6513], ["B", 0.8711, 0.8409, 0.7214], ["Hf", 0.0271, 0.4618, 0.9032], ["N", 0.3447, 0.1882, 0.653], ["B", 0.9775, 0.7904, 0.7619], ["Hf", 0.0004, 0.2844, 0.679], ["O", 0.4533, 0.1875, 0.9013], ["B", 0.722, 0.7673, 0.8956], ["Hf", 0.5388, 0.1447, 0.8203], ["O", 0.1747, 0.3283, 0.7062], ["B", 0.2424, 0.2001, 0.9507], ["Hf", 0.4188, 0.5824, 0.9331], ["Hf", 0.2451, 0.5919, 0.8339], ["Hf", 0.3329, 0.338, 0.6759], ["N", 0.036, 0.8776, 0.835], ["N", 0.216, 0.3138, 0.9574], ["Hf", 0.8025, 0.2255, 0.7574], ["O", 0.2574, 0.7803, 0.8324], ["N", 0.2981, 0.6623, 0.6547], ["O", 0.3944, 0.5263, 0.7062], ["B", 0.9542, 0.1735, 0.8847], ["B", 0.9298, 0.9806, 0.6778], ["O", 0.8406, 0.4697, 0.9172], ["O", 0.398, 0.6176, 0.8577], ["Hf", 0.2025, 0.7936, 0.878], ["N", 0.2199, 0.4678, 0.9154], ["O", 0.6877, 0.6526, 0.8352], ["O", 0.9338, 0.1416, 0.7457], ["B", 0.5438, 0.2869, 0.8823], ["Hf", 0.7003, 0.5599, 0.9273], ["O", 0.5292, 0.5159, 0.9574], ["N", 0.8846, 0.0694, 0.6929], ["B", 0.8578, 0.465, 0.9472], ["N", 0.1423, 0.8245, 0.9559], ["B", 0.6924, 0.0006, 0.8065], ["O", 0.6645, 0.026, 0.7782], ["O", 0.809, 0.6178, 0.6525], ["O", 0.4928, 0.8368, 0.7052], ["O", 0.9738, 0.6752, 0.7767], ["O", 0.0918, 0.5102, 0.7981], ["O", 0.3223, 0.0563, 0.832], ["O", 0.7918, 0.9598, 0.8103], ["O", 0.0924, 0.3601, 0.8327], ["O", 0.2539, 0.7827, 0.7702], ["O", 0.9895, 0.0247, 0.6512], ["Hf", 0.3339, 0.0266, 0.9258], ["Hf", 0.2097, 0.8931, 0.8018], ["B", 0.86, 0.5385, 0.7696], ["O", 0.8081, 0.903, 0.7349], ["Hf", 0.5304, 0.5468, 0.8615], ["O", 0.1667, 0.0921, 0.9322], ["Hf", 0.5063, 0.927, 0.7447], ["O", 0.9461, 0.258, 0.7915], ["B", 0.8325, 0.0387, 0.7246], ["O", 0.3774, 0.2349, 0.7086], ["O", 0.004, 0.3133, 0.9381], ["O", 0.6365, 0.8488, 0.6547], ["N", 0.6196, 0.2827, 0.7424], ["O", 0.0412, 0.5008, 0.6546], ["B", 0.672, 0.3212, 0.712], ["O", 0.3652, 0.8866, 0.9015], ["N", 0.4591, 0.9803, 0.9577], ["Hf", 0.4175, 0.0977, 0.6816], ["N", 0.8237, 0.0998, 0.9595], ["N", 0.9998, 0.5443, 0.9587], ["O", 0.1166, 0.5747, 0.8671], ["N", 0.0711, 0.9272, 0.7715], ["B", 0.9102, 0.1694, 0.9361], ["O", 0.492, 0.0011, 0.6542], ["Hf", 0.049, 0.1006, 0.7751], ["O", 0.7291, 0.4994, 0.7768], ["Hf", 0.8321, 0.848, 0.8393], ["O", 0.7408, 0.8644, 0.8749], ["N", 0.9232, 0.861, 0.6924], ["O", 0.7894, 0.4608, 0.7067], ["Hf", 0.1605, 0.049, 0.8562], ["N", 0.6225, 0.2179, 0.6891], ["O", 0.4003, 0.3634, 0.8432], ["B", 0.8047, 0.9604, 0.9601], ["O", 0.9332, 0.9579, 0.9626], ["N", 0.1216, 0.7536, 0.6569], ["O", 0.4755, 0.5158, 0.6539], ["O", 0.0957, 0.6751, 0.9146], ["O", 0.2253, 0.5102, 0.7408], ["N", 0.0235, 0.1379, 0.8623], ["Hf", 0.1224, 0.5983, 0.7554], ["N", 0.3758, 0.7094, 0.9581], ["B", 0.4323, 0.6418, 0.7798], ["Hf", 0.3455, 0.3423, 0.8022], ["Hf", 0.004, 0.8732, 0.9308], ["O", 0.9242, 0.3464, 0.7113], ["O", 0.8404, 0.6794, 0.9588], ["O", 0.1663, 0.3229, 0.6516], ["Hf", 0.673, 0.0499, 0.6803], ["O", 0.6823, 0.8416, 0.9626], ["O", 0.891, 0.7447, 0.7378], ["O", 0.6215, 0.024, 0.8282], ["O", 0.5892, 0.4263, 0.8899], ["B", 0.6419, 0.3504, 0.7736], ["N", 0.3642, 0.5364, 0.7981], ["O", 0.692, 0.2742, 0.7921], ["Hf", 0.9438, 0.684, 0.6832], ["O", 0.7292, 0.391, 0.9609], ["N", 0.834, 0.748, 0.9054], ["O", 0.4974, 0.3079, 0.7854], ["B", 0.0341, 0.3725, 0.8061], ["O", 0.9187, 0.1017, 0.9114], ["O", 0.3873, 0.0052, 0.724], ["N", 0.5813, 0.6527, 0.9048], ["O", 0.4063, 0.0364, 0.7824], ["O", 0.4943, 0.7498, 0.7641], ["N", 0.1435, 0.1842, 0.8152], ["B", 0.1583, 0.6431, 0.6573], ["Hf", 0.3981, 0.1662, 0.7483], ["B", 0.0859, 0.6833, 0.9449], ["O", 0.3507, 0.1843, 0.9625], ["B", 0.9114, 0.4657, 0.7208], ["O", 0.5836, 0.2539, 0.8568], ["Hf", 0.4666, 0.6923, 0.6761], ["B", 0.0798, 0.2246, 0.8374]]}, "definitions": "The barrier for holes is the channel's valence edge less the insulator's, and that for electrons is the insulator's conduction edge less the channel's. By our own rule, the glass's valence edge passes over one filled level for every 20 anions, which in oxides usually puts it 0.2 to 0.7 eV under the highest, and with nitrogen can put it further. Its conduction edge passes over up to as many empty levels that are spread over fewer than ten atoms.", "run_times": ["r²SCAN and HSE06 on the channel's crystal (4 atoms): 11 s on 16 vCPUs (Intel Xeon).", "melt, quench and vibrations of the glass with PET-MAD, 6 runs (116 atoms): 1,076 to 1,955 s each on 4 vCPUs (Intel Xeon).", "r²SCAN relaxation of the glass in the DFT code, 6 runs (116 atoms): 226 to 968 s each on 16 vCPUs (AMD EPYC, Intel Xeon).", "levels of the glass in the DFT code, once with HSE06 and twice with dielectric-dependent PBE0, 6 runs (116 atoms): 600 to 938 s each on 16 vCPUs (Intel Xeon).", "melt and quench of the insulator on the channel with PET-MAD, 10 runs (297 atoms): 911 to 1,652 s each on 16 vCPUs (Intel Xeon).", "r²SCAN relaxation of the stack in the DFT code, 10 runs (387 atoms): 538 to 1,316 s each on 16 vCPUs (AMD EPYC, Intel Xeon)."]}